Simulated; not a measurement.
{"formula": "Cs2RbZnF6", "space_group": "Fm-3m", "property": "optical response and colour of a metal", "method": {"name": "r²SCAN", "program": "dft", "known_error": "In our tests on 21 metals, its reflectance near 633 nm missed the measured one by 4 percentage points in the median, but by 19 to 28 in copper, TiN and AuAl₂, and in an earlier test by 38 in VN."}, "notes": ["The spectrum is that of independent particles, without local fields or spin–orbit coupling. The free electrons' damping isn't calculated, but taken as 0.1 eV. The transitions between bands are smeared by 0.1 eV, and their lifetimes, which would smooth peaks and dips, are left out.", "A reflectance is a flat surface's at normal incidence, and the colour is that of its mirror reflection in daylight. They and ε are means over polarisations. The film is free-standing and has that mean ε, and the sunlight is AM1.5G. The sphere is far smaller than the wavelength, and a value for a range is a mean over photon energy.", "These are the figures of the magnetic order that is given, and can change much with that order. The plasma energy and colour can be far off if the moments are false.", "The lowest plasmon is taken as the first energy at which ε₁ rises through zero with an ε₂ under 2, or under 5 if that zero is sharp. The strongest peak of energy loss can lie far higher.", "The remaining notes are on the crystal's structure and ground state.", "Without a U, r²SCAN can turn an insulating oxide or halide with moments into a metal.", "r²SCAN can give a metal moments that are too large, or that the real one lacks, and can choose the wrong order."], "caution": "The crystal's structure or ground state is in some doubt; see the notes after the results.", "values": {"unscreened_plasma_energy_of_free_electrons_eV": 1.14, "lowest_plasmon_eV": 0.78, "interband_onset_eV": null, "width_of_clear_window_above_plasmon_eV": 0.37, "reflectance_percent": {"450 nm": 19, "550 nm": 7, "633 nm": 4, "650 nm": 4}, "permittivity_at_633_nm": {"ε1": 2.2, "ε2": 0.02}, "interband_ε2": {"0.5 eV": 0.0, "0.75 eV": 0.0, "1 eV": 0.17, "1.25 eV": 1.5, "1.5 eV": 0.49, "2 eV": 0.0, "3 eV": 0.31, "5 eV": 0.0}, "colour_CIELAB": {"L*": 33, "a*": 0, "b*": -26, "C*": 26}, "sunlight_absorbed_by_an_opaque_piece_percent": 89, "daylight_through_a_10_nm_film_percent": 95, "absorption_of_a_small_sphere_in_water_um2_per_um3": {"400 to 700 nm": 9.2, "700 to 1350 nm": 3.5}, "mean_interband_ε2_from_800_to_2500_nm": 0.46}, "structure": {"cell": {"a": 9.166}, "sites": [["Cs", "8c", 0.25, 0.25, 0.25], ["Rb", "4a", 0, 0, 0], ["Zn", "4b", 0.5, 0.5, 0.5], ["F", "24e", 0.2879, 0, 0]], "relaxed_in": "r²SCAN", "starting_structure": "a calculated one from the Alexandria database"}, "ground_state": {"method": "r²SCAN", "program": "dft", "energy_above_hull_meV_per_atom": 0, "magnetic_order": "ferromagnetic", "kind_of_order_is_decided_in_this_method": false}, "notes_on_the_results": {"notes": ["With the transitions between bands, the lowest plasmon lies at 0.78 eV, where the mean ε₁ rises through zero and ε₂, with the free electrons' part, is 0.27.", "Up to 8 eV, the mean ε₂ of the transitions between bands has local peaks of 1.5 at 1.3 eV and 3.3 at 2.7 eV. It is already over 1 at 0.3 eV, the lowest energy that is looked at, so no onset is given. But it falls under 1 higher up. Counting only energies below 5 eV, it stays there longest from 2.94 eV, and that stretch ends at 9.31 eV. It stays under 1 from the plasmon up to 1.16 eV, which is a clear window of 0.37 eV.", "Between 0.5 and 5 eV, a small sphere of it in water absorbs with its most prominent peak at 0.54 eV, where its cross-section for each volume is 73 μm² per μm³ and ε is −3.6 + 0.79i. The sphere's plasmon needs ε₁ near −3.5 and a small ε₂.", "The remaining notes are on the crystal's structure and ground state.", "The magnetic order is undecided, since the lowest states are too close to rank with confidence.", "The Zn ions lie on a symmetry axis and, by a rough count from the net moment, may have their d level partly filled. Uniform strains that split it led to no clearly lower state, but no run started from a Jahn–Teller distortion that alternates from ion to ion. So r²SCAN could have missed a gap that needs such a distortion, or an order of the orbitals or charges."]}, "run_times": {"this_property": ["r²SCAN single point with independent-particle optics (10 atoms, 8×8×8 k-mesh, 97 bands, k·p interpolation between the k-points, spin-polarised): 78 s on 4 vCPUs (Intel Xeon)."]}}